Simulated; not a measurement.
{"formula": "FeSc2TiO6", "space_group": "P1", "property": "Bader charges", "method": {"name": "r²SCAN+U (U = 2.5 eV on Fe and 1.4 eV on Ti), with Bader's analysis of the density", "program": "our DFT code", "known_error": "In our tests on over 100 crystals, our DFT code's and VASP's mean charges of an element differed by 0.01 e in the median, and by about 0.3 e at most, in perchlorates, where our DFT code's match a calculation with all the electrons."}, "notes": ["A Bader charge is not an oxidation state: in a salt it's usually smaller, and in an alloy it also counts how the atoms share the space.", "Our own script averages the atoms' charges, and gives any maximum of the density on a bond between two like atoms of a non-metal or metalloid to those atoms.", "The remaining notes are on the crystal's structure and ground state.", "In our tests on oxides, the gap in r²SCAN with a U missed measured ones by 0.5 eV on average, and was about as often too wide as too narrow.", "r²SCAN+U can choose the wrong magnetic order, or give one to a crystal that really has none."], "structure": {"cell": {"a": 5.223, "b": 5.236, "c": 5.545, "alpha": 117.22, "beta": 90.99, "gamma": 119.59}, "sites": [["Fe", "1a", 0, 0, 0], ["Sc", "1a", 0.2163, 0.4323, 0.6403], ["Sc", "1a", 0.7182, 0.436, 0.14], ["Ti", "1a", 0.5098, 0.0167, 0.5169], ["O", "1a", 0.1431, 0.5616, 0.3366], ["O", "1a", 0.3226, 0.2151, 0.8153], ["O", "1a", 0.4086, 0.196, 0.3259], ["O", "1a", 0.6124, 0.9241, 0.8226], ["O", "1a", 0.7854, 0.9231, 0.3365], ["O", "1a", 0.8976, 0.4973, 0.8127]], "relaxed_in": "r²SCAN+U (U = 2.5 eV on Fe and 1.4 eV on Ti)", "starting_structure": "a calculated one from the Alexandria database"}, "values": {"mean_charges_e": {"Fe": 1.47, "Sc": 2.1, "Ti": 2.36, "O": -1.34}, "mean_basin_volumes_Å3": {"Fe": 9.8, "Sc": 8.5, "Ti": 6.9, "O": 12.9}}, "ground_state": {"method": "r²SCAN+U", "program": "our DFT code", "energy_above_hull_meV_per_atom": 24, "magnetic_order": "antiferromagnetic"}, "run_times": {"this_property": ["Our DFT code, r²SCAN+U single point with Bader charges (20 atoms, 196 k-points, spin-polarised): 60 s on 16 vCPUs (AMD EPYC)."]}}